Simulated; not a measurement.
{"formula": "ZnCr2F12", "space_group": "P-1", "property": "electric field gradients and quadrupole couplings", "method": {"name": "r²SCAN+U+rVV10 (U = 1 eV on Cr)", "program": "dft", "known_error": "In our tests on 74 crystals, none a known magnet or with a U, 83 quadrupole couplings lay typically 10% from the measured ones, but small ones can be far off, and in four salts with nearly degenerate d orbitals Fe's Mössbauer splittings were mostly 1.6 to 3 times too large."}, "notes": ["The gradients are for atoms at rest. Vzz is the tensor's principal value of largest size. A coupling is the size of eQVzz/h, for the isotope's tabulated quadrupole moment Q (Stone, IAEA, INDC(NDS)-0833, 2021). A site's number counts its element's sites in the structure's order.", "The gradients are those of the magnetic state, whose order, uneven filling of the orbitals or slight distortion can give a site a gradient or an asymmetry that the structure's symmetry forbids. Where it makes a site's atoms differ, the largest is given. An NQR line leaves out the hyperfine field of that order, which would split it.", "The remaining notes are on the crystal's structure and ground state.", "In our tests on five chlorides and bromides, the gap in r²SCAN with a U was up to 1.5 eV too narrow. We have tested no fluoride, whose gap may be several eV too narrow.", "r²SCAN+U+rVV10 can choose the wrong magnetic order, or give one to a crystal that really has none."], "caution": "Some of these results are doubtful; see the notes after them.", "structure": {"cell": {"a": 4.799, "b": 5.157, "c": 8.349, "alpha": 105.43, "beta": 90.03, "gamma": 116.75}, "sites": [["Zn", "1a", 0, 0, 0], ["Cr", "2i", 0.2628, 0.4891, 0.7353], ["F", "2i", -0.0009, 0.2662, 0.8629], ["F", "2i", 0.0079, 0.7306, 0.4424], ["F", "2i", 0.0645, 0.7238, 0.7968], ["F", "2i", 0.4311, 0.2562, 0.7114], ["F", "2i", 0.4618, 0.2611, 0.0669], ["F", "2i", 0.5042, 0.7361, 0.6349]], "relaxed_in": "r²SCAN+U+rVV10 (U = 1 eV on Cr)", "starting_structure": "a calculated one from the Materials Project"}, "values": {"sites": {"Zn": {"Vzz_1e21_V_per_m2": -1.76, "asymmetry": 0.63, "Vzz_axis": "at 15° to its shortest bond (to F)", "isotope": "67Zn", "quadrupole_coupling_size_MHz": 5.2, "highest_NQR_line_MHz": 1.46}, "Cr": {"Vzz_1e21_V_per_m2": 10.4, "asymmetry": 0.45, "isotope": "53Cr", "quadrupole_coupling_size_MHz": 37.8, "highest_NQR_line_MHz": 19.6}, "F1": {"Vzz_1e21_V_per_m2": 12.8, "asymmetry": 0.21}, "F2": {"Vzz_1e21_V_per_m2": -11.0, "asymmetry": 0.89}, "F3": {"Vzz_1e21_V_per_m2": 12.5, "asymmetry": 0.22}, "F4": {"Vzz_1e21_V_per_m2": 9.6, "asymmetry": 0.41}, "F5": {"Vzz_1e21_V_per_m2": 12.2, "asymmetry": 0.11}, "F6": {"Vzz_1e21_V_per_m2": 9.73, "asymmetry": 0.77}}}, "ground_state": {"method": "r²SCAN+U+rVV10", "program": "dft", "energy_above_hull_meV_per_atom": 0, "magnetic_order": "ferromagnetic", "kind_of_order_is_decided_in_this_method": false}, "notes_on_the_results": {"notes": ["Where the asymmetry is near 1, Vzz's sign and axis say little.", "The remaining notes are on the crystal's structure and ground state.", "The magnetic order is undecided, since the lowest states are too close to rank with confidence.", "The electrons with a U may settle in several states, and this is the lowest that a search found in this cell."]}, "run_times": {"this_property": ["r²SCAN+U+rVV10 single point with electric field gradients (15 atoms, 224 k-points, spin-polarised): 43 s on 16 vCPUs (AMD EPYC)."]}}